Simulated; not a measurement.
{"series": "Loss of vinyl from Al(vinyl)Z2 as a radical, in the gas", "what_changes": "the ligand Z, which stays", "about": "These values are gathered from the members' own records, and the series may have further members that aren't given here. A pair of members is compared in the methods that have both. The methods disagree on it if two put it in opposite orders, each by more than any stated margin, and it's otherwise too close to tell if one is within that margin. Signs are counted likewise. A percentage is null where the mean size is within the margin. Agreement between methods doesn't show that they're right.", "quantities": [{"quantity": "the reaction's enthalpy at 298 K, in kJ/mol", "methods_and_checks": ["Single points, in Gaussian bases, on PBE0-D3(BJ) structures, with shared vibrational and spin–orbit terms. CCSD(T) is in a triple-zeta basis, with MP2's correction to quadruple zeta. A member may never have been made. The check that follows covers only the members that are marked as within it. On 36 measured main-group bond enthalpies (nearly all to H, halogens or alkyls, and none of them to Ga or In), ωB97M-V is off by a mean of 10 kJ/mol (3.1%), and passes the marks that were set beforehand."], "members": [{"member": "AlH2(vinyl) (Z = H)", "ωB97M-V": 390.1, "PBE0-D3(BJ)": 365.3, "r²SCAN-D4": 353.0, "ωB97M(2)": 388.4, "CCSD(T)": 380.8}, {"member": "AlMe2(vinyl) (Z = Me)", "ωB97M-V": 392.6, "PBE0-D3(BJ)": 366.2, "r²SCAN-D4": 354.1, "ωB97M(2)": 390.1, "CCSD(T)": 383.7}, {"member": "Al(vinyl)3 (Z = vinyl, vinyl)", "ωB97M-V": 397.2, "PBE0-D3(BJ)": 368.9, "r²SCAN-D4": 357.0, "ωB97M(2)": 392.1, "CCSD(T)": 385.8}, {"member": "Al(vinyl)Cl2 (Z = Cl)", "ωB97M-V": 390.9, "PBE0-D3(BJ)": 367.1, "r²SCAN-D4": 353.8, "ωB97M(2)": 387.8, "CCSD(T)": 383.7}], "agreement": {"margin": 4.0, "all methods": {"on_each_member's_sign": {"agree": 4, "disagree": 0}, "on_each_pair's_order": {"agree": 0, "disagree": 0, "too_close_to_tell": 6}}, "PBE0-D3(BJ) against ωB97M-V": {"on_each_member's_sign": {"agree": 4, "disagree": 0}, "on_each_pair's_order": {"agree": 0, "disagree": 0, "too_close_to_tell": 6}, "mean_difference": -25.8, "mean_absolute_difference_as_percent_of_the_mean_size": 6.6, "mean_absolute_difference_in_changes_between_members_as_percent_of_their_mean_size": null}, "r²SCAN-D4 against ωB97M-V": {"on_each_member's_sign": {"agree": 4, "disagree": 0}, "on_each_pair's_order": {"agree": 0, "disagree": 0, "too_close_to_tell": 6}, "mean_difference": -38.2, "mean_absolute_difference_as_percent_of_the_mean_size": 9.7, "mean_absolute_difference_in_changes_between_members_as_percent_of_their_mean_size": null}, "ωB97M(2) against ωB97M-V": {"on_each_member's_sign": {"agree": 4, "disagree": 0}, "on_each_pair's_order": {"agree": 1, "disagree": 0, "too_close_to_tell": 5}, "mean_difference": -3.1, "mean_absolute_difference_as_percent_of_the_mean_size": 0.8, "mean_absolute_difference_in_changes_between_members_as_percent_of_their_mean_size": null}, "CCSD(T) against ωB97M-V": {"on_each_member's_sign": {"agree": 4, "disagree": 0}, "on_each_pair's_order": {"agree": 1, "disagree": 0, "too_close_to_tell": 5}, "mean_difference": -9.2, "mean_absolute_difference_as_percent_of_the_mean_size": 2.3, "mean_absolute_difference_in_changes_between_members_as_percent_of_their_mean_size": null}}}, {"quantity": "the length of the bond that breaks, in Å", "methods_and_checks": ["Relaxed in PBE0-D3(BJ), in the DFT code. On 33 measured gas-phase bond lengths, PBE0-D3(BJ) is off by a mean of 0.009 Å (0.5%), and passes the marks that were set beforehand."], "members": [{"member": "AlH2(vinyl) (Z = H)", "PBE0-D3(BJ)": 1.937}, {"member": "AlMe2(vinyl) (Z = Me)", "PBE0-D3(BJ)": 1.949}, {"member": "Al(vinyl)3 (Z = vinyl, vinyl)", "PBE0-D3(BJ)": 1.943}, {"member": "Al(vinyl)Cl2 (Z = Cl)", "PBE0-D3(BJ)": 1.916}]}]}